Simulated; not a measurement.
{"formula": "C19H14N2O3", "space_group": "P-1", "property": "band gap", "method": {"name": "HSE06, without phonons or spin–orbit coupling, but for the values that name the coupling", "program": "dft", "known_error": ""}, "notes": ["Coordinates of k are in the reciprocal axes of the conventional cell."], "structure": {"cell": {"a": 5.555, "b": 11.186, "c": 11.637, "alpha": 100.14, "beta": 96.72, "gamma": 95.17}, "sites": [["C", "2i", -0.0106, 0.2006, 0.41], ["C", "2i", 0.0644, 0.8008, 0.7101], ["C", "2i", 0.0688, 0.3939, 0.851], ["C", "2i", 0.0757, 0.1406, 0.2107], ["C", "2i", 0.1854, 0.1427, 0.4483], ["C", "2i", 0.2148, 0.4632, 0.7782], ["C", "2i", 0.2698, 0.0817, 0.2511], ["C", "2i", 0.2615, 0.5231, 0.6036], ["C", "2i", 0.297, 0.7544, 0.0502], ["C", "2i", 0.294, 0.1289, 0.7969], ["C", "2i", 0.3196, 0.7395, 0.1681], ["C", "2i", 0.3266, 0.0829, 0.3709], ["C", "2i", 0.3196, 0.1155, 0.9133], ["C", "2i", 0.4174, 0.4155, 0.2356], ["C", "2i", 0.4413, 0.5232, 0.8309], ["C", "2i", 0.4346, 0.2129, 0.6301], ["C", "2i", 0.4754, 0.8254, 0.0109], ["C", "2i", 0.4909, 0.5855, 0.6486], ["C", "2i", 0.4704, 0.2007, 0.7543], ["H", "2i", 0.0343, 0.1416, 0.1176], ["H", "2i", 0.117, 0.7538, 0.5268], ["H", "2i", 0.1397, 0.7075, -0.009], ["H", "2i", 0.1823, 0.6579, 0.2951], ["H", "2i", 0.2157, 0.7546, 0.7409], ["H", "2i", 0.1353, 0.084, 0.737], ["H", "2i", 0.187, 0.523, 0.513], ["H", "2i", 0.1807, 0.0598, 0.9444], ["H", "2i", 0.2389, 0.3697, 0.1968], ["H", "2i", 0.3783, 0.0344, 0.1899], ["H", "2i", 0.4087, 0.3662, 0.4067], ["H", "2i", 0.4808, 0.0399, 0.4039], ["H", "2i", 0.4545, 0.8339, 0.919], ["H", "2i", 0.5075, 0.5209, 0.9213], ["O", "2i", 0.1441, 0.3942, 0.9541], ["O", "2i", 0.2334, 0.1412, 0.5685], ["O", "2i", 0.4355, 0.7222, 0.4166], ["N", "2i", 0.1245, 0.4622, 0.6659], ["N", "2i", 0.1451, 0.6681, 0.2095]], "relaxed_in": "r²SCAN+rVV10", "starting_structure": "a measured one from the Crystallography Open Database"}, "values": {"band_gap_eV": 3.71, "gap_type": "direct", "valence_top_at": "zone-boundary point k = (−0.5, 0.5, 0.5)", "conduction_bottom_at": "zone-boundary point k = (−0.5, 0.5, 0.5)", "least_direct_gap_eV": 3.71, "band_gap_with_spin_orbit_eV": 3.71}, "ground_state": {"method": "r²SCAN+rVV10", "program": "dft", "energy_above_hull_meV_per_atom": 209, "band_gap_eV": 2.98, "magnetic_order": "none"}, "notes_on_the_results": {"notes": ["Spin–orbit coupling doesn't change the gap in r²SCAN on this structure, and so is taken not to change HSE06's.", "The remaining notes are on the crystal's structure and ground state.", "Its volume ends 7% smaller than in the measured structure from which it began. The calculation leaves out thermal and zero-point expansion."]}, "run_times": {"this_property": ["HSE06 single point with band energies (76 atoms, 16 k-points, bands at 5 k-points): 59 s on 32 vCPUs (Intel Xeon).", "r²SCAN single point, 2 runs (76 atoms): 6 s (16 k-points) and 41 s (63 k-points) on 16 vCPUs.", "r²SCAN single point with band energies, 2 runs (76 atoms, 16 k-points): 23 s (bands at 80 k-points) and 28 s (bands at 32 k-points) on 16 vCPUs.", "r²SCAN+SOC single point with band energies (76 atoms, 16 k-points, with a search for the band edges over many further k-points): 22 s on 16 vCPUs (AMD EPYC).", "Together these used 63 vCPU-minutes.", "Of these, the runs added for a study of the band edges with spin–orbit coupling (methods run: r²SCAN, r²SCAN+SOC) used 32 vCPU-minutes.", "A calculation may also rest on runs that weren't added for it."]}}